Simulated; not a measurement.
{"material": "Fm-3m ScB₁₂(100) on Fm-3m ZrC(100)", "family": "joints between two conductors", "design": {"substrate": "ZrC", "film": "ScB12", "fit": 1}, "method": "One abrupt interface between two stoichiometric slabs in vacuum, at 0 K, with the film strained to the substrate. Indices are on the axes of each space group's standard setting. Each crystal was relaxed beforehand in r²SCAN+rVV10 in VASP. The learned potential PET-MAD ranked its faces and endings, and with D3 chose the arrangement, and but for magnetic metals and some other magnets set the film's thinning and inner displacements and each slab's far face, which DFT holds as they are. r²SCAN+rVV10 in our DFT code (PAW, 480 eV, dipole correction) relaxed up to 6 Å on each side of the interface, and the same atoms of each slab alone, for up to three pairs of endings. The values are those of the pair with the highest work of separation less the cost of its two cuts, which is the potential's less what the bare slabs gain in DFT.", "check_against_measurements": {"summary": "The works were compared with published values for 30 pairs. The 6 pairs of solid elements, whose values rest on estimated surface energies, were 0.27 J/m² off (root mean square), but the 24 of a metal on a carbide, nitride or boride, mostly measured as liquid drops and then raised by 28% (the median by which the solid metals' calculated surface energies exceed their liquids' measured surface tensions), were 1.3 J/m² too high on average, and their differences hardly beat predicting none (1.15 against 1.26 J/m²). The work functions of 41 faces, nearly all of elements, were 0.31 eV off, and 0.11 eV too low on average. Works between other compounds, and the distance, are unchecked. About a fifth of the library was added after this comparison: most of its magnets, ordered alloys and semimetals, every crystal of over 24 atoms, and those with Pr, Nd or a noble gas.", "properties": {"work of separation": {"bar": "missed, with an error in a change of 1.18 J/m², against a bar of 0.45 and 1.44 for predicting no change", "least_change_taken_as_resolved": "1.45 J/m²"}, "contact potential": {"bar": "missed, with an error in a change of 0.41 eV, against a bar of 0.30 and 0.82 for predicting no change", "least_change_taken_as_resolved": "0.45 eV"}}}, "warnings": ["Nothing tests how far the two crystals would react in time, or whether this interface could be grown. Other faces, endings or oxygen contents can give very different values."], "caution": "Some of these results are doubtful; see the notes after them.", "substrate": {"formula": "ZrC", "space_group": "Fm-3m", "lattice_lengths_A": [4.705, 4.705, 4.705], "face": "(100)", "cells_in_the_ending": 1, "outer_planes_before_relaxing": "ZrC, ZrC at 2.4 Å", "on_the_relaxed_bare_face": "each element's outermost atom lies at a depth of 0.0 Å for C and 0.0 Å for Zr", "bare_work_function_eV": 4.02}, "film": {"formula": "ScB12", "space_group": "Fm-3m", "lattice_lengths_A": [7.398, 7.398, 7.398], "face": "(100)", "cells_in_the_ending": 1, "outer_planes_before_relaxing": "B₄, B₄ at 1.2 Å, ScB₄ at 2.4 Å", "on_the_relaxed_bare_face": "each element's outermost atom lies at a depth of 0.0 Å for B and 2.5 Å for Sc", "note": "The lattice lengths are the unstrained crystal's, and the bare levels the strained film's.", "bare_work_function_eV": 5.07}, "fit": "2 cells of ScB₁₂(100) on 5 of ZrC(100), with [010] along [01-3], in 55.4 Å² and 128 atoms; the film is strained by +0.6% and +0.6% in the plane and −0.4% along its normal", "values": {"work_of_separation_J_per_m2": 3.19, "shortest_distance_across_A": 1.56, "contact_potential_eV": 1.04}, "standard_errors": {}, "definitions": {"work_of_separation_J_per_m2": "The energy to part the interface into two relaxed slabs, with the film still strained.", "shortest_distance_across_A": "The shortest distance between an atom of the substrate and one of the film.", "contact_potential_eV": "The film's work function less the substrate's, on the bare faces that join."}, "search": ["the learned potential PET-MAD, with D3's dispersion, relaxed 32 placings of 2 pairs of endings, and has a work of separation of 3.98 J/m² for this one", "ZrC ends, before relaxing and in one cell of its face, in ZrC, ZrC at 2.4 Å", "ScB₁₂ ends, before relaxing and in one cell of its face, in B₄, B₄ at 1.2 Å, ScB₄ at 2.4 Å"], "other_endings": ["in the same DFT with ScB₁₂ ending in ScB₄, B₄ at 1.3 Å, B₄ at 2.4 Å, which ranks 0.91 J/m² behind: contact potential −0.02 eV and work of separation 2.32 J/m², with a bare work function of 4.01 eV for ScB₁₂ and B–C nearest across (its joined cell's furthest atom, of C, moved 0.68 Å)"], "bonding": "shortest distance across 1.56 Å (B–C, the film's atom first); contacts within 1.17 times their covalent radii and 0.7 Å of both atoms' shortest: B–C 10.8 per nm² at 1.56–1.76 Å, B–Zr 16.3 per nm² at 2.28–3.02 Å", "structure": {"cell_A": [[3.327, 6.654, 0.0], [-6.654, 3.327, 0.0], [0.0, 0.0, 34.56]], "symbols": "Zr C Zr C Zr C Zr C Zr C Zr C Zr C Zr C Zr C Zr C Zr C Zr C Zr C Zr C Zr C Zr C Zr C Zr C Zr C Zr C Zr C Zr C Zr C Zr C Zr C Sc B B B B B B B B B B B B Sc B B B B B B B B B B B B Sc B B B B B B B B B B B B Sc B B B B B B B B B B B B Sc B B B B B B B B B B B B Sc B B B B B B B B B B B B", "substrate_atoms": 50, "positions_from_the_learned_potential_A": [[-3.33, 3.33, 6.93], [-1.67, 4.99, 6.85], [-1.66, 4.99, 9.22], [-3.33, 3.33, 9.18], [-3.33, 3.33, 11.54], [-1.66, 4.99, 11.54], [-1.66, 5.02, 13.86], [-3.32, 3.34, 13.9], [-3.3, 3.33, 16.12], [-1.64, 4.95, 16.52], [-3.33, 6.65, 6.93], [-1.67, 8.31, 6.85], [-1.66, 8.32, 9.22], [-3.33, 6.65, 9.18], [-3.33, 6.65, 11.54], [-1.66, 8.32, 11.54], [-1.68, 8.32, 13.9], [-3.3, 6.64, 13.98], [-3.39, 6.68, 16.3], [-1.63, 8.44, 16.39], [3.32, 6.65, 6.93], [-4.99, 4.99, 6.85], [-4.99, 4.99, 9.22], [3.32, 6.65, 9.18], [0.0, 0.0, 11.54], [-4.99, 4.99, 11.54], [-4.97, 4.97, 13.87], [-3.31, 9.97, 13.9], [3.32, 6.64, 16.18], [-5.0, 4.98, 16.3], [-0.0, 3.33, 6.93], [1.66, 4.99, 6.85], [1.66, 4.99, 9.22], [-0.0, 3.33, 9.18], [0.0, 3.33, 11.54], [1.66, 4.99, 11.54], [1.67, 4.98, 13.87], [-0.01, 3.32, 13.87], [-0.01, 3.22, 16.06], [1.6, 4.97, 16.11], [-0.0, 6.65, 6.93], [-1.67, 1.66, 6.85], [-1.66, 1.66, 9.22], [-0.0, 6.65, 9.18], [0.0, 6.65, 11.54], [-1.66, 1.66, 11.54], [-1.67, 1.65, 13.83], [-0.03, 6.65, 13.88], [0.06, 6.7, 16.16], [-1.68, 1.65, 16.14], [-0.27, 5.17, 27.36], [-2.8, 3.26, 27.71], [-3.1, 4.88, 27.46], [-0.25, 8.34, 27.7], [-1.74, 7.62, 27.46], [-2.4, 6.24, 26.66], [1.95, 4.06, 26.22], [0.74, 7.37, 26.51], [-1.42, 3.05, 26.52], [-1.43, 5.76, 25.31], [0.86, 4.61, 25.02], [0.24, 6.32, 25.22], [-0.88, 4.08, 25.22], [-3.67, 6.87, 23.94], [-1.01, 6.81, 23.97], [0.13, 3.44, 23.95], [-2.01, 4.78, 23.97], [1.37, 5.9, 23.95], [0.79, 4.65, 22.8], [-1.41, 5.74, 22.61], [-0.92, 4.06, 22.72], [0.23, 6.37, 22.73], [1.91, 4.05, 21.66], [-2.56, 6.32, 21.51], [-1.47, 2.92, 21.56], [0.8, 7.52, 21.61], [-0.43, 5.19, 20.53], [-2.47, 3.53, 20.18], [-3.01, 5.22, 20.2], [-0.28, 7.91, 20.25], [-1.92, 7.36, 20.27], [-2.82, 6.57, 18.86], [-4.48, 7.38, 18.82], [0.73, 7.31, 18.87], [-1.33, 2.99, 18.77], [-1.61, 5.92, 17.8], [1.12, 4.78, 17.6], [-0.0, 5.92, 18.33], [-0.71, 4.43, 17.94], [-5.26, 3.51, 27.36], [2.2, 4.93, 27.71], [1.89, 6.54, 27.46], [1.41, 3.35, 27.7], [-0.07, 2.63, 27.46], [-0.73, 1.25, 26.66], [-3.04, 2.4, 26.22], [-4.25, 5.71, 26.51], [-3.09, 8.04, 26.52], [0.23, 0.77, 25.31], [-4.13, 2.95, 25.02], [-4.75, 4.65, 25.22], [-2.54, 9.07, 25.22], [-2.01, 1.88, 23.94], [0.66, 1.82, 23.97], [-1.54, 8.43, 23.95], [2.98, 6.44, 23.97], [-3.62, 4.23, 23.95], [-4.2, 2.99, 22.8], [0.25, 0.75, 22.61], [-2.58, 9.05, 22.72], [-4.76, 4.71, 22.73], [-3.16, 2.48, 21.52], [-0.78, 1.27, 21.34], [-3.09, 8.08, 21.38], [-4.24, 5.72, 21.43], [-5.11, 3.58, 20.53], [2.1, 5.08, 20.32], [1.61, 6.76, 20.31], [1.27, 3.25, 20.23], [-0.38, 2.6, 20.23], [-0.77, 1.08, 19.09], [-3.17, 2.38, 18.79], [-4.32, 5.64, 19.1], [-3.06, 8.32, 19.38], [-1.85, 1.72, 17.69], [-4.82, 2.61, 17.83], [-4.95, 4.51, 17.84], [-6.2, 3.3, 18.56]], "relaxed_positions_A": [[-3.33, 3.33, 6.93], [-1.67, 4.99, 6.85], [-1.66, 4.99, 9.22], [-3.33, 3.33, 9.18], [-3.33, 3.33, 11.54], [-1.66, 4.99, 11.54], [-1.65, 5.02, 13.84], [-3.32, 3.34, 13.89], [-3.29, 3.34, 16.15], [-1.65, 4.94, 16.55], [-3.33, 6.65, 6.93], [-1.67, 8.31, 6.85], [-1.66, 8.32, 9.22], [-3.33, 6.65, 9.18], [-3.33, 6.65, 11.54], [-1.66, 8.32, 11.54], [-1.67, 8.32, 13.9], [-3.3, 6.64, 14.0], [-3.42, 6.69, 16.31], [-1.63, 8.42, 16.4], [3.32, 6.65, 6.93], [-4.99, 4.99, 6.85], [-4.99, 4.99, 9.22], [3.32, 6.65, 9.18], [0.0, 0.0, 11.54], [-4.99, 4.99, 11.54], [-4.96, 4.96, 13.89], [-3.31, 9.97, 13.91], [3.32, 6.66, 16.2], [-5.02, 4.98, 16.3], [-0.0, 3.33, 6.93], [1.66, 4.99, 6.85], [1.66, 4.99, 9.22], [-0.0, 3.33, 9.18], [0.0, 3.33, 11.54], [1.66, 4.99, 11.54], [1.65, 4.98, 13.89], [-0.02, 3.34, 13.87], [-0.01, 3.22, 16.09], [1.63, 4.98, 16.15], [-0.0, 6.65, 6.93], [-1.67, 1.66, 6.85], [-1.66, 1.66, 9.22], [-0.0, 6.65, 9.18], [0.0, 6.65, 11.54], [-1.66, 1.66, 11.54], [-1.66, 1.67, 13.86], [-0.03, 6.65, 13.88], [0.06, 6.7, 16.18], [-1.67, 1.64, 16.14], [-0.25, 5.17, 27.39], [-2.78, 3.26, 27.74], [-3.09, 4.88, 27.49], [-0.23, 8.34, 27.74], [-1.72, 7.61, 27.5], [-2.38, 6.23, 26.69], [1.97, 4.06, 26.25], [0.76, 7.37, 26.55], [-1.4, 3.05, 26.55], [-1.41, 5.75, 25.35], [0.88, 4.61, 25.06], [0.26, 6.31, 25.25], [-0.86, 4.08, 25.26], [-3.65, 6.87, 23.98], [-0.99, 6.8, 24.0], [0.15, 3.43, 23.98], [-1.99, 4.77, 24.0], [1.38, 5.89, 23.99], [0.8, 4.64, 22.84], [-1.39, 5.74, 22.65], [-0.9, 4.05, 22.76], [0.25, 6.37, 22.77], [1.9, 4.06, 21.69], [-2.5, 6.3, 21.49], [-1.45, 2.94, 21.6], [0.8, 7.5, 21.65], [-0.43, 5.15, 20.51], [-2.49, 3.5, 20.2], [-3.03, 5.19, 20.22], [-0.25, 7.94, 20.28], [-1.9, 7.41, 20.31], [-2.81, 6.56, 18.88], [-4.49, 7.38, 18.85], [0.76, 7.32, 18.92], [-1.31, 2.99, 18.81], [-1.61, 5.94, 17.82], [1.12, 4.76, 17.64], [-0.01, 5.96, 18.33], [-0.7, 4.44, 17.95], [-5.24, 3.5, 27.39], [2.21, 4.92, 27.74], [1.9, 6.54, 27.49], [1.43, 3.34, 27.74], [-0.05, 2.62, 27.5], [-0.72, 1.24, 26.69], [-3.02, 2.4, 26.25], [-4.23, 5.7, 26.55], [-3.07, 8.04, 26.55], [0.25, 0.76, 25.35], [-4.11, 2.94, 25.06], [-4.73, 4.65, 25.25], [-2.52, 9.07, 25.26], [-1.99, 1.88, 23.98], [0.68, 1.81, 24.0], [-1.52, 8.42, 23.98], [3.0, 6.44, 24.0], [-3.61, 4.23, 23.99], [-4.19, 2.98, 22.84], [0.27, 0.75, 22.65], [-2.57, 9.05, 22.76], [-4.74, 4.7, 22.77], [-3.14, 2.48, 21.58], [-0.78, 1.28, 21.43], [-3.09, 8.06, 21.44], [-4.2, 5.75, 21.52], [-5.16, 3.63, 20.55], [2.12, 5.09, 20.35], [1.63, 6.78, 20.35], [1.3, 3.22, 20.26], [-0.35, 2.56, 20.27], [-0.79, 1.08, 19.04], [-3.15, 2.38, 18.8], [-4.3, 5.63, 19.09], [-3.04, 8.32, 19.37], [-1.83, 1.73, 17.69], [-4.76, 2.61, 17.85], [-4.93, 4.48, 17.84], [-6.22, 3.26, 18.57]], "largest_force_eV_per_A": 0.037}, "notes_on_the_results": {"warnings": ["ScB₁₂ has few states at its Fermi level, which its faces, strain or doping can therefore move, and it's calculated without spin–orbit coupling.", "The joined cell has rearranged, moving an atom of B in ScB₁₂ by 2.3 Å, and another search could end elsewhere."]}, "run_times": ["structure search with the learned potential PET-MAD and D3 (128 atoms): 544 s on 16 vCPUs (AMD EPYC).", "r²SCAN+rVV10 relaxation of a slab in our DFT code, 5 runs (50 to 128 atoms): 27 to 107 s each on 16 vCPUs (AMD EPYC, Intel Xeon).", "r²SCAN+rVV10 single point of a slab in our DFT code, 5 runs (50 to 128 atoms): 102 to 309 s each on 16 vCPUs (AMD EPYC, Intel Xeon)."]}